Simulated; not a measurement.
{"formula": "AgCrS2", "space_group": "R-3m", "property": "relaxed structure and formation energy", "method": {"name": "r²SCAN", "program": "dft", "known_error": "On compounds other than oxides and halides in our tests, it missed measured formation enthalpies by 0.06 eV per atom and volumes by 1.6% on average. Its competing phases and elements may have used any of our builds. Put on one zero, their energies agreed within 0.13 meV per atom in nine of ten, but about one magnetic run in fifty ended in another state."}, "notes": ["A learned potential took the relaxation's first steps, and DFT finished it. No distortion of lower symmetry was looked for, except any that an order of spins or orbitals brings, so the crystal may be unstable against one.", "The hull is built from a list of measured and predicted phases of these elements, in the same method. Most of those were relaxed by a learned potential and then loosely by DFT, which in a few left the potential's cell as it was.", "In our tests the cohesive energies of 22 transition metals missed by 0.4 eV per atom on average, and a compound carries its elements' errors in proportion.", "The formation energy is relative to fcc Ag, antiferromagnetic bcc Cr and orthorhombic S₈.", "Its gap is called direct or indirect in the zone of the magnetic cell, which is twice as large as the crystal's primitive cell and folds its bands.", "r²SCAN can choose the wrong magnetic order, or give one to a crystal that really has none."], "caution": "Some of these results are doubtful; see the notes after them.", "values": {"formation_energy_eV_per_atom": -0.745, "energy_above_hull_meV_per_atom": 0, "cohesive_energy_eV_per_atom": 3.81, "band_gap_eV": 1.35, "gap_is_direct": false, "least_direct_gap_eV": 1.77, "density_g_per_cm3": 4.75, "volume_Å3_per_atom": 19.58, "magnetic_order": "antiferromagnetic", "kind_of_order_is_decided_in_this_method": true, "net_moment_μB_per_formula_unit": 0.0, "dimensions_of_bonding": 3, "is_polar": false, "nearest_neighbours_Å": {"Ag–S": 2.36, "Cr–S": 2.4}, "neighbours": {"Ag": "2 S at 2.36 Å (180° apart)", "Cr": "6 S at 2.40 Å [CrS₆ octahedron, angles 85 to 95°]", "S": "1 Ag at 2.36 Å and 3 Cr at 2.40 Å"}, "shortest_distances_of_other_pairs_Å": {"Ag–Ag": 3.53, "Cr–Cr": 3.53}, "lowest_mixture_of_other_formulas": [{"formula": "Cr2S3", "space_group": "R-3", "share_of_atoms": 0.625, "formation_energy_eV_per_atom": -1.044, "structure_is_from": "the Materials Project"}, {"formula": "Ag2S", "space_group": "Cmcm", "share_of_atoms": 0.375, "formation_energy_eV_per_atom": -0.125, "structure_is_from": "the Materials Project"}], "energy_above_that_mixture_meV_per_atom": -46}, "measured": ["Measured on CrAgS2 (R3m): volume 18.11 Å³/atom (diffraction).", "Measured on CrAgS2 (R3m): volume 17.93 Å³/atom (4 K, diffraction)."], "structure": {"cell": {"a": 3.528, "c": 21.802}, "sites": [["Ag", "3a", 0, 0, 0], ["Cr", "3b", 0, 0, 0.5], ["S", "6c", 0, 0, 0.1083]], "relaxed_in": "r²SCAN", "before_relaxation": {"source": "a calculated one from the Alexandria database", "space_group": "R-3m", "cell": {"a": 3.535, "c": 21.883}, "sites": [["Ag", "3a", 0, 0, 0], ["Cr", "3b", 0, 0, 0.5], ["S", "6c", 0, 0, 0.109]]}}, "notes_on_the_results": {"notes": ["Through its 6 S, Cr shares edges with 6 Cr. That count leaves out Ag.", "Another structure of this formula, a measured one (COD 1534298) in space group R3m, lies 15 meV per atom above the crystal.", "The relaxed crystal is itself among the listed phases, one built by analogy with a form of AuCrS₂.", "Without a U, the gap in r²SCAN of a compound with moments on an open d shell can be several times too narrow."]}, "run_times": {"relaxation_and_ground_state": ["The learned potential PET-OMat, first guess at the structure, which DFT may not use (4 atoms): 10 s on 4 vCPUs (AMD EPYC).", "r²SCAN single point, 11 runs: from 6 s (4 atoms, 196 k-points, spin-polarised) to 20 s (4 atoms, 1,600 k-points, spin-polarised) on 4 vCPUs (AMD EPYC), summing to 1.8 min.", "r²SCAN single point, 4 runs (spin-polarised): from 8 s (8 atoms, 800 k-points) to 45 s (16 atoms, 400 k-points) on 16 vCPUs (AMD EPYC), summing to 74 s.", "r²SCAN relaxation (4 atoms, 196 k-points, spin-polarised, 5 steps): 10 s on 4 vCPUs (AMD EPYC).", "r²SCAN relaxation (16 atoms, 48 k-points, spin-polarised, 5 steps): 14 s on 16 vCPUs (AMD EPYC).", "r²SCAN single point with band energies, 3 runs (8 atoms, 800 k-points, spin-polarised): from 9 s (bands at 19 k-points) to 14 s (bands at 52 k-points) on 16 vCPUs (AMD EPYC), summing to 37 s.", "Together these used 42 vCPU-minutes."]}}